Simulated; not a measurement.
{"conductor": "Ru (hcp)", "grain_boundary": "asymmetric 24° boundary (-2 -8 10 5)/(-11 5 6 3)", "series": ["Asymmetric high-angle grain boundaries in Ru (hcp)"], "method_of_the_energies": "Plane-wave PAW DFT in our DFT code, at 0 K, without vibrations or spin–orbit coupling. The periodic cell has 244 atoms, and two boundaries about 15 Å apart, which an inversion makes alike. r²SCAN relaxed its atoms (to 0.015 eV/Å, on a coarser mesh, and without the program's test for saddles) and its third vector. The energies are single points on a mesh of 18 k-points in the whole zone, in a single layer along the normal, with a Gaussian smearing of 0.15 eV extrapolated to none, and with the search for lower electronic states on. Those in PBEsol and RPBE are on r²SCAN's structures, scaled evenly to each method's own bulk volume. The plane waves fade out smoothly around 450 eV in r²SCAN, 450 eV in PBEsol and 450 eV in RPBE. The boundary's energy is the excess over the perfect crystal, strained as each grain is, on the same k-points in the plane, so that much of their error cancels.", "method_of_the_resistance": "Landauer transmission at zero bias between two semi-infinite perfect crystals, from plane-wave PAW DFT in our DFT code, in r²SCAN, PBEsol and LAK (the meta-GGA of Lebeda, Aschebrock and Kümmel), all on one structure. The junction's potential comes from a slab of 370 atoms, with about 15 Å or more of each crystal, k-points that span 38 Å or more, a Gaussian smearing of 0.1 eV and no search for lower electronic states. Each crystal's potential comes from a bulk run of its own. The plane waves fade out smoothly around 450 eV in r²SCAN, 360 eV in PBEsol and 570 eV in LAK. The conductance per area, G, is averaged over the electrons' energies at 300 K, with the atoms at rest, and is summed over 50 inequivalent k-points in r²SCAN, on a fixed mesh of 12×8. With G₁ and G₂ the perfect crystals' ballistic conductances, the specific resistance is 1/G − (1/G₁ + 1/G₂)/2, a formula that takes the arriving electrons' directions to be randomised. 1 fΩ m² is 10⁻¹⁵ Ω m². The junction is one boundary of the periodic cell, cut midway to the next on each side, and not relaxed again. The program's second, refined self-consistent run was left out.", "structure_found_by": "Learned potentials only proposed the structures. 2 independent searches, and one more from their best, made 2,491 trials on the learned NEP89 and PET-MAD-XS, many with annealing, that varied the grains' slide and the boundary's number of atoms. The learned PET-MAD ranked the best. r²SCAN relaxed 5 candidates, and this is the lowest that ended soundly, as the relaxation's mesh ranked them. No larger repeat was tried, and the search kept the boundary to a layer about 10 Å thick.", "tests": "These tests began from our usual meshes, which have a single layer of k-points along the normal. We tested one randomly drawn high-angle boundary in each of nine conductors, in r²SCAN. Grains about 1.7 times as thick changed the energy by at most 3%. Outside MoSi2, they changed the resistance by 4% in Cu and by under 2% in the rest. In six, 18 Å of each crystal in place of 11, and a finer sum over k-points, each changed the resistance by under 1%. MoSi2's changed by 7% with a longer slab and by 2% with a finer sum. Searches twice as long, from other seeds, changed the energy by at most 1.9% for eight boundaries in elemental metals and eight in compounds, but two of their resistances by 5 and 9%. For one boundary each in CoAl, RhAl, IrAl, NiSi and NiSi2, 22 Å of each crystal in place of 15 changed the resistance by at most 0.4%, though a crystal's potential had strayed by up to 0.5 eV. On 15 ordered grain boundaries in 11 conductors, 25 Å of each crystal in the slab changed the resistance by at most 0.5%. As a second code, SIESTA with TBtrans repeated 21 of our smaller general boundaries and faults in PBEsol, on the same structures and by the same formula. Of those, 9 had guests, and all were drawn at random. Our DFT code's whole resistance differed from SIESTA's by a median 0.9%, and by at most 19%.", "lab_check": "This method missed its lab check. As a share of what measured polycrystals show for each boundary crossed, which is itself uncertain by up to twofold, the median resistance of three to five clean general boundaries was about 110% in Al, 30% in Cu and 30% in Ni. Against less certain measurements it was about 110% in Ag, 50% in Au and 90% in Mo. In Zn the search gave too few boundaries to compare. Earlier studies by this method missed too, as real boundaries in bulk metals resisted more than the calculated ones. These energies haven't been compared with measurements.", "geometry": {"chosen": "At random, from the boundaries with unlike planes on the two sides that fit a small periodic cell, are turned by over 15° and lie over 10° from a symmetric one. It stands for a general boundary, but isn't a draw from a real film's.", "lower grain": {"plane": "(-2 -8 10 5)", "along_x": "[-1 -1 2 -6]"}, "upper grain": {"plane": "(-11 5 6 3)", "along_x": "[-1 -1 2 -6]"}, "disorientation_deg": 24, "that_smallest_equivalent_rotation's_axis_from_the_boundary's_normal_deg": 46, "largest_strain_of_either_grain_in_the_plane_percent": 0.59, "r²SCAN_lattice_constants_A": [2.704, 2.704, 4.262]}, "energy_J_m2": {"r²SCAN": 2.03, "PBEsol": 2.16, "RPBE": 1.85}, "resistance": {"r²SCAN": {"specific_resistance_fOhm_m2": 0.761, "conductance_per_fOhm_m2": 0.7057, "perfect_crystal's_ballistic_conductance_per_fOhm_m2": 1.52, "percent_of_channels_reflected": 53.7, "percent_that_must_reflect_for_want_of_a_channel_at_the_same_wavevector_of_this_cell": 4.0, "change_in_the_resistance_on_every_other_k_point_percent": 0.1}, "PBEsol": {"specific_resistance_fOhm_m2": 0.763, "conductance_per_fOhm_m2": 0.703, "perfect_crystal's_ballistic_conductance_per_fOhm_m2": 1.52, "percent_of_channels_reflected": 53.6, "percent_that_must_reflect_for_want_of_a_channel_at_the_same_wavevector_of_this_cell": 4.0, "change_in_the_resistance_on_every_other_k_point_percent": 0.1}, "LAK": {"specific_resistance_fOhm_m2": 0.768, "conductance_per_fOhm_m2": 0.7032, "perfect_crystal's_ballistic_conductance_per_fOhm_m2": {"lower grain": 1.53, "upper grain": 1.53}, "percent_of_channels_reflected": {"lower grain": 53.9, "upper grain": 54.0}, "percent_that_must_reflect_for_want_of_a_channel_at_the_same_wavevector_of_this_cell": {"lower grain": 4.0, "upper grain": 5.0}, "change_in_the_resistance_on_every_other_k_point_percent": 0.1}}, "its_range_across_methods_as_percent_of_their_mean": 0.9, "resistivity_that_one_such_boundary_across_a_line_every_10_nm_would_add_uOhm_cm": {"r²SCAN": 7.61, "PBEsol": 7.63, "LAK": 7.68}, "resistance_over_that_of_a_wall_that_scatters_every_electron_at_random": {"r²SCAN": 1.2, "PBEsol": 1.2, "LAK": 1.2}, "copper_by_the_same_methods": {"of": "the mean of six asymmetric high-angle grain boundaries", "specific_resistance_fOhm_m2": {"r²SCAN": 0.185, "PBEsol": 0.184, "LAK": 0.19}, "this_one's_over_that": {"r²SCAN": 4.1, "PBEsol": 4.1, "LAK": 4.0}}, "another_form_of_this_boundary": {"about": "In r²SCAN, the highest form on which one of the searches ended, as the relaxation's mesh ranked them.", "energy_J_m2": 2.03, "specific_resistance_fOhm_m2": 0.792}, "the_boundary": {"about": "In r²SCAN, against the perfect crystal with as many atoms. An atom is disturbed if its dozen or so nearest neighbours lie, as a root mean square, over 0.26 Å from their places on either side.", "repeat's_area_A2": 110.9, "excess_volume_A3_per_A2": 0.26, "disturbed_atoms_per_nm2": 38.8, "thickness_of_their_layer_A": 5.9, "change_in_pairs_within_3.24_A_per_nm2": {"Ru–Ru": -15.3}, "shortest_distances_A": {"Ru–Ru": {"here": 2.31, "in_the_bulk": 2.64}}, "roomiest_hole's_distance_to_its_atoms_A": {"here": 2.1, "in_the_bulk": 1.89}}, "structure": {"repeat_in_the_plane_A": [[8.9433, 0.0, 0.0], [-1.2138, 12.4036, 0.0]], "lower_crystal": {"fills_the_heights_below_A": 0.0, "vectors_A": [[-8.9433, 0.0, 0.0], [1.2138, -12.4036, 0.0], [-4.8755, 4.8801, 0.2443]], "atoms_A": [["Ru", 7.519, -0.44, -1.159], ["Ru", 5.488, 0.847, -0.062]]}, "atoms_between_A": [["Ru", 2.243, 11.56, 0.059], ["Ru", 0.606, 5.723, 0.186], ["Ru", 7.526, 4.032, 0.296], ["Ru", 4.675, 10.604, 0.433], ["Ru", 2.645, 8.918, 0.543], ["Ru", 1.022, 3.082, 0.661], ["Ru", 7.93, 1.387, 0.789], ["Ru", 5.087, 7.966, 0.919], ["Ru", 3.046, 6.277, 1.034], ["Ru", 1.433, 0.44, 1.165], ["Ru", 7.113, 11.143, 1.285], ["Ru", 5.492, 5.323, 1.382], ["Ru", 3.459, 3.615, 1.539], ["Ru", 0.613, 10.207, 1.651], ["Ru", 7.527, 8.518, 1.779], ["Ru", 5.898, 2.668, 1.891], ["Ru", 3.883, 0.969, 2.041], ["Ru", 1.019, 7.571, 2.142], ["Ru", 7.952, 5.852, 2.261], ["Ru", 6.31, 0.019, 2.363], ["Ru", 3.066, 10.733, 2.525], ["Ru", 1.425, 4.906, 2.628], ["Ru", 8.349, 3.214, 2.735], ["Ru", 5.506, 9.804, 2.912], ["Ru", 3.462, 8.131, 2.988], ["Ru", 1.851, 2.268, 3.099], ["Ru", 8.756, 0.574, 3.251], ["Ru", 5.936, 7.137, 3.338], ["Ru", 3.849, 5.442, 3.452], ["Ru", 1.038, 12.021, 3.629], ["Ru", -1.024, 10.373, 3.754], ["Ru", 6.313, 4.527, 3.786], ["Ru", 4.275, 2.843, 4.011], ["Ru", 1.408, 9.414, 4.093], ["Ru", -0.638, 7.735, 4.263], ["Ru", 6.705, 1.801, 4.305], ["Ru", 4.674, 0.138, 4.439], ["Ru", 1.834, 6.758, 4.566], ["Ru", -0.215, 5.06, 4.725], ["Ru", 5.898, 11.64, 4.92], ["Ru", 3.86, 10.012, 4.986], ["Ru", 0.207, 2.403, 5.079], ["Ru", 2.214, 4.132, 5.164], ["Ru", 4.275, 7.237, 5.244], ["Ru", 6.264, 8.96, 5.418], ["Ru", 2.675, 1.465, 5.57], ["Ru", -0.549, 12.179, 5.667], ["Ru", 4.741, 4.76, 5.819], ["Ru", 6.745, 6.361, 5.905], ["Ru", 7.042, 3.613, 6.047], ["Ru", -0.224, 9.505, 6.138], ["Ru", 1.789, 11.24, 6.213], ["Ru", 2.346, 8.618, 6.436], ["Ru", 5.2, 1.498, 6.552], ["Ru", 0.252, 6.9, 6.637], ["Ru", 7.727, 1.091, 6.816], ["Ru", 2.647, 6.107, 7.041], ["Ru", 6.731, 10.923, 7.232], ["Ru", 3.519, 3.294, 7.281], ["Ru", 1.131, 2.418, 7.446], ["Ru", 4.793, 7.783, 7.499], ["Ru", 3.849, 11.337, 7.672], ["Ru", -0.354, 4.548, 7.75], ["Ru", 3.241, 0.855, 8.174], ["Ru", 6.085, 3.435, 8.231], ["Ru", 7.273, 7.84, 8.238], ["Ru", 0.773, 8.807, 8.315], ["Ru", 0.731, 0.015, 8.418], ["Ru", 4.552, 5.425, 8.581], ["Ru", 5.609, 9.797, 8.912], ["Ru", 2.033, 4.453, 8.952], ["Ru", 3.197, 8.922, 9.099], ["Ru", 8.149, 2.029, 9.135], ["Ru", 5.723, 1.03, 9.137], ["Ru", 0.444, 6.521, 9.247], ["Ru", 1.632, 11.006, 9.411], ["Ru", 6.97, 5.547, 9.571], ["Ru", -0.835, 10.038, 9.789], ["Ru", 4.067, 2.997, 9.817], ["Ru", 5.311, 7.488, 10.04], ["Ru", 1.633, 2.068, 10.046], ["Ru", 6.482, 12.03, 10.197], ["Ru", 2.85, 6.592, 10.312], ["Ru", 4.043, 11.058, 10.463], ["Ru", -0.01, 4.093, 10.489], ["Ru", 1.239, 8.613, 10.795], ["Ru", 6.501, 3.139, 10.802], ["Ru", 3.669, 0.674, 10.937], ["Ru", 7.731, 7.653, 10.987], ["Ru", 0.017, 12.122, 11.197], ["Ru", 4.87, 5.149, 11.212], ["Ru", 6.101, 9.663, 11.455], ["Ru", 2.431, 4.193, 11.499], ["Ru", 8.538, 1.731, 11.702], ["Ru", 3.66, 8.706, 11.75], ["Ru", 0.806, 6.24, 11.952], ["Ru", 6.09, 0.774, 11.969], ["Ru", 2.031, 10.726, 12.142], ["Ru", 7.319, 5.261, 12.201], ["Ru", 4.469, 2.788, 12.445], ["Ru", -0.416, 9.763, 12.448], ["Ru", 5.693, 7.288, 12.68], ["Ru", 2.034, 1.825, 12.711], ["Ru", 6.907, 11.783, 12.863], ["Ru", 3.253, 6.319, 12.932], ["Ru", 0.407, 3.858, 13.154], ["Ru", 4.468, 10.816, 13.176], ["Ru", 1.629, 8.354, 13.412], ["Ru", 6.909, 2.885, 13.445], ["Ru", 4.066, 0.432, 13.629], ["Ru", 8.132, 7.384, 13.674], ["Ru", 5.288, 4.921, 13.879], ["Ru", 0.405, 11.865, 13.897], ["Ru", 6.506, 9.411, 14.123], ["Ru", 2.842, 3.945, 14.172], ["Ru", 0.006, 1.488, 14.372], ["Ru", 4.072, 8.441, 14.405], ["Ru", 1.223, 5.98, 14.593], ["Ru", 6.507, 0.518, 14.633], ["Ru", 2.441, 10.471, 14.837], ["Ru", 7.725, 5.011, 14.89], ["Ru", 4.883, 2.54, 15.093], ["Ru", 0.001, 9.506, 15.12]], "upper_crystal": {"fills_the_heights_above_A": 15.228, "vectors_A": [[8.9433, 0.0, 0.0], [-1.2138, 12.4036, 0.0], [1.2219, 4.4875, 0.2424]], "atoms_A": [["Ru", 4.88, 2.55, 15.087], ["Ru", 2.847, 3.95, 14.157]]}}, "run_times": ["r²SCAN relaxation of the bulk, in our DFT code (2 atoms): 11 s on 16 vCPUs (AMD EPYC).", "r²SCAN relaxation of the two strained crystals, in our DFT code (2 atoms): 24 s on one H100.", "search for the boundary's low forms, on the learned potentials NEP89, PET-MAD-XS and PET-MAD, 3 runs: 2,069 to 2,089 s each on 32 vCPUs (AMD EPYC, Intel Xeon).", "r²SCAN relaxation of a form of the boundary, in our DFT code, 4 runs (244 atoms): 668 to 1,635 s each on 16 vCPUs (AMD EPYC, Intel Xeon, Intel Xeon 6975P-C).", "r²SCAN single points of the grains' perfect crystals, in our DFT code (2 atoms): 9 s on 16 vCPUs (Intel Xeon 6975P-C).", "r²SCAN relaxation of a form of the boundary, in our DFT code (250 atoms): 438 s on 32 vCPUs (AMD EPYC).", "r²SCAN single point of the bicrystal, in our DFT code, 2 runs (244 atoms): 83 to 106 s each on one H100.", "r²SCAN single points of the grains' perfect crystals, in our DFT code (2 atoms): 20 s on one H100.", "PBEsol relaxation of the bulk, in our DFT code (2 atoms): 8 s on 16 vCPUs (AMD EPYC).", "PBEsol single point of the bicrystal, in our DFT code (244 atoms): 47 s on one H100.", "PBEsol single points of the grains' perfect crystals, in our DFT code (2 atoms): 15 s on one H100.", "RPBE relaxation of the bulk, in our DFT code (2 atoms): 9 s on 16 vCPUs (AMD EPYC).", "RPBE single point of the bicrystal, in our DFT code (244 atoms): 47 s on one H100.", "RPBE single points of the grains' perfect crystals, in our DFT code (2 atoms): 13 s on one H100.", "r²SCAN transmission in our DFT code, 2 runs (370 atoms): 369 to 376 s each on one H100.", "PBEsol transmission in our DFT code (370 atoms): 298 s on one H100.", "LAK transmission in our DFT code (370 atoms): 772 s on one H100."]}